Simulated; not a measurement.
{"subject": "Segregation of F as an interstitial to the Σ5 (310)[001] symmetric tilt boundary of CuAl2 (θ phase)", "series": ["Guests as interstitials at the Σ5 (310)[001] symmetric tilt boundary of CuAl2 (θ phase), in which the guest changes", "F as an interstitial at the grain boundaries of CuAl2 (θ phase), in which the boundary changes"], "method": "Plane-wave PAW r²SCAN, at a cutoff of 570 eV, with no spin–orbit coupling, zero-point energy or entropy. The periodic cell has 168 sites and one guest for every 0.91 nm² of the boundary, 9.6 Å from its images. Its size is fixed, and its second boundary, whose atoms are held, is 13.4 Å away. The learned potential PET-MAD proposed forms at the boundary from 66 starts. r²SCAN relaxed 7 of those forms, mostly the likeliest to be lowest. The perfect crystal, in a cell of 96 sites, was searched likewise. The potential also started the guest on the host's sites, with that atom pushed into a hole or onto the face, and in further holes. Forms that DFT found lower from those are included. Throughout, the perfect crystal included, the guest is an added atom. It may prefer another sort of site, which isn't compared here. A guest beside a vacancy wasn't tried, and a large one may lie lower there. Relaxations ran to 0.015 eV/Å, looser than the program's default, on 4 k-points with a Gaussian smearing of 0.25 eV. Each energy is a single point on 23 k-points, at a smearing of 0.15 eV, with a search for lower electronic states, extrapolated to no smearing. In those the program solves a few k-points and interpolates to the rest, which isn't its default, and the search's trials take a coarser mesh. The other cells' meshes are about as dense. The other methods are such single points on r²SCAN's lowest structures, scaled to their own volume of CuAl2: PBEsol (510 eV, lengths × 1.0011) and RPBE (510 eV, lengths × 1.0199). Neighbours are an element's atoms up to 1.25 times as far as its nearest. A Bader charge is left out where the program warned that the basins are ill-defined. A segregation energy is a form's energy less that of the guest's lowest form in the perfect crystal, so a negative one means that the boundary binds it. Whether the guest would dissolve or precipitate isn't tested.", "known_errors": "In our tests on 6 cases in conducting compounds, twice the area moved the lowest segregation energy by 0.03 eV on average (3% of the mean size, and at most 0.05 eV), and the change in the work of separation by 0.02 eV on average (2% of the mean size, and at most 0.03 eV). Harder searches on other potentials found a form over 0.05 eV lower, in the bulk or at the boundary, in 1 of 20 random cases, and on the faces in 1 of 20. The wider cells were of NiAl, RuAl and TiN, the searches were in those, ZrN and TaN, and neither had a silicide or an antisite. An added guest in a conducting compound has many forms. ", "lab_check": "Too few measurements could be compared to pass or fail our segregation energies in conducting compounds. Against the only one, a loosely measured free energy in NiAl, r²SCAN bound the guest too strongly, by 438% of the measured size.", "clean_boundary": {"method": "r²SCAN", "crystal": "θ phase", "sigma": 5, "disorientation_deg": 36.87, "energy_J_m2": 0.273, "excess_volume_A": 0.07, "work_of_separation_J_m2": 2.49, "roomiest_hole_radius_A": 1.96, "roomiest_hole_radius_in_the_bulk_A": 1.85, "repeat_in_coincidence_cells": 1, "found_by": "A search of 829 trials on interatomic potentials, ranked by the learned PET-MAD, varied the grains' slide, the boundary's number of atoms and its repeat, at the crystal's composition. r²SCAN relaxed the lowest candidates, and this is the lowest of those that ended soundly, or the simplest that ties with it."}, "doubts": ["Some of these results are doubtful; see the notes after them."], "in_the_perfect_crystal": [{"form": "interstitial", "r²SCAN": {"nearest_site_of_the_clean_cell_A": 1.35, "guest_to_neighbours_A": {"Al": [1.77, 1.77]}, "guest_Voronoi_volume_A3": 12.7, "largest_move_of_the_host_A": 0.42, "guest_Bader_charge_e": -1.06}}, {"form": "interstitial", "r²SCAN": {"nearest_site_of_the_clean_cell_A": 1.43, "guest_to_neighbours_A": {"Al": [1.81, 1.81], "Cu": [2.35, 2.35]}, "guest_Voronoi_volume_A3": 11.2, "largest_move_of_the_host_A": 0.38, "guest_Bader_charge_e": -1.05, "above_the_lowest_eV": 1.2}}], "at_the_boundary": [{"form": "interstitial, 0.4 Å from the plane", "such_places_per_nm2": 4.39, "r²SCAN": {"nearest_site_of_the_clean_cell_A": 1.26, "guest_to_neighbours_A": {"Al": [1.76, 1.89]}, "guest_Voronoi_volume_A3": 13.9, "largest_move_of_the_host_A": 0.53, "segregation_energy_eV": -0.11}}, {"form": "interstitial, 0.8 Å from the plane", "such_places_per_nm2": 4.39, "r²SCAN": {"nearest_site_of_the_clean_cell_A": 1.28, "guest_to_neighbours_A": {"Al": [1.81, 1.84]}, "guest_Voronoi_volume_A3": 13.3, "largest_move_of_the_host_A": 0.84, "segregation_energy_eV": -0.09}}, {"form": "interstitial, 2.8 Å from the plane", "such_places_per_nm2": 4.39, "r²SCAN": {"nearest_site_of_the_clean_cell_A": 1.34, "guest_to_neighbours_A": {"Al": [1.76, 1.77]}, "guest_Voronoi_volume_A3": 13.0, "largest_move_of_the_host_A": 0.43, "guest_Bader_charge_e": -1.06, "segregation_energy_eV": -0.01}}, {"form": "interstitial, 2.8 Å from the plane", "such_places_per_nm2": 4.39, "r²SCAN": {"nearest_site_of_the_clean_cell_A": 1.32, "guest_to_neighbours_A": {"Al": [1.78, 1.79]}, "guest_Voronoi_volume_A3": 12.8, "largest_move_of_the_host_A": 0.46, "guest_Bader_charge_e": -1.06, "segregation_energy_eV": 0.01}}, {"form": "interstitial, 1.1 Å from the plane", "such_places_per_nm2": 8.78, "r²SCAN": {"nearest_site_of_the_clean_cell_A": 1.5, "guest_to_neighbours_A": {"Al": [1.79, 1.83]}, "guest_Voronoi_volume_A3": 13.6, "largest_move_of_the_host_A": 0.62, "guest_Bader_charge_e": -1.06, "segregation_energy_eV": 0.35}}, {"form": "interstitial, 0.8 Å from the plane", "such_places_per_nm2": 8.78, "r²SCAN": {"nearest_site_of_the_clean_cell_A": 1.31, "guest_to_neighbours_A": {"Al": [1.82, 1.88], "Cu": [2.21, 2.62]}, "guest_Voronoi_volume_A3": 12.4, "largest_move_of_the_host_A": 0.73, "guest_Bader_charge_e": -1.02, "segregation_energy_eV": 0.85}}], "lowest_form": {"segregation_energy_eV": {"r²SCAN": -0.11, "RPBE": -0.07}, "agreement": "The methods agree on the sign. In r²SCAN and RPBE the boundary binds the guest. They span 0.04 eV, or 36% of the largest."}, "cohesion": {"method": "The cell is parted at a cut whose work is within 3% of the least that was found for the clean boundary, by 13 Å of vacuum, with a dipole correction, and relaxed. The change in the work of separation is the guest's energy on the faces less that in its lowest form at the boundary (Rice and Wang's measure), so a positive one strengthens it and a negative one embrittles it. This is ideal brittle parting, with no plasticity, and it matters only as far as the guest gathers there. r²SCAN relaxed 5 of the potential's forms on the faces.", "lab_check": "Too few measurements could be compared to pass or fail our changes to cohesion in conducting compounds. r²SCAN had the right sign for 0 of 2 guests that mechanical tests find to strengthen NiAl's boundaries, or for 2 of 2 with the guest left where the cut finds it. No other compound was checked.", "with_the_guest_in_its_lowest_form_on_or_just_under_either_face": {"form": "added, 0.8 Å beyond the outermost plane of a face that ends in Al and Cu, with an atom of Al pushed out of its site", "r²SCAN": {"site_without_the_guest": {"neighbours": "2 Cu at a mean 2.58 Å and 4 Al at a mean 2.70 Å"}, "guest_to_the_pushed_atom_A": 3.9, "guest_off_that_site_A": 1.92, "guest_to_neighbours_A": {"Al": [1.86, 1.87]}, "largest_move_of_the_host_but_for_the_pushed_atom_A": 0.21, "guest_Bader_charge_e": -0.99, "change_in_work_function_eV": -0.16, "segregation_energy_eV": -1.65}, "change_in_work_of_separation_eV_per_guest": {"r²SCAN": -1.54, "RPBE": -1.56}, "at_this_coverage": {"r²SCAN": {"J_m2": -0.27, "percent_of_the_clean_work": -10.9}}, "agreement": "The methods agree on the sign. In r²SCAN and RPBE it lowers the work of separation of the boundary. They span 0.02 eV, or 1% of the largest."}, "with_the_guest_left_where_that_cut_finds_it": {"form": "added, 1.4 Å beyond the outermost plane of a face that ends in Al and Cu", "r²SCAN": {"guest_to_neighbours_A": {"Al": [1.67]}, "largest_move_of_the_host_A": 0.22, "change_in_work_function_eV": 0.38, "segregation_energy_eV": -1.51}, "change_in_work_of_separation_eV_per_guest": {"r²SCAN": -1.4, "RPBE": -1.58}, "at_this_coverage": {"r²SCAN": {"J_m2": -0.25, "percent_of_the_clean_work": -9.9}}, "agreement": "The methods agree on the sign. In r²SCAN and RPBE it lowers the work of this parting, which isn't the easiest. They span 0.18 eV, or 11% of the largest."}}, "structure": {"about": "The lowest form at the boundary, relaxed in r²SCAN, in Å, from the guest outwards. The boundary is normal to z.", "cell": [[9.599, 0.0, 0.0], [-2.4, 9.489, 0.0], [0.0, 0.0, 26.702]], "atoms": "F 0.00 0.00 0.00; Al -0.03 1.73 0.35; Al 0.00 -1.44 -1.23; Al -0.02 -1.65 2.13; Al -2.57 -0.79 0.41; Al 2.64 -0.72 0.39; Cu 1.22 -2.91 0.39; Al -2.49 0.65 -1.87; Al 2.48 0.66 -1.94; Cu -1.21 -2.97 0.39; Al 2.51 2.17 0.37; Cu 1.19 2.86 -1.57; Al 0.00 1.31 -3.23; Cu -1.17 2.85 -1.62; Al -2.46 2.56 0.37; Al -2.43 0.61 2.64; Al 2.44 0.61 2.69; Cu -1.20 -0.94 -3.37; Cu 1.20 -0.95 -3.38; Cu 1.19 2.80 2.31; Cu -1.17 2.81 2.36; Al 2.43 -2.62 -1.86; Al -2.42 -2.63 -1.87; Al 0.00 1.26 3.99; Al 0.00 4.37 0.37; Cu 1.20 -0.99 4.19; Cu -1.21 -0.99 4.19; Al 2.47 -2.69 2.66; Al -2.48 -2.70 2.68; Al 0.01 -4.43 -1.28; Cu 3.63 -2.97 0.39; Cu -3.60 -3.03 0.39; Al -4.68 1.15 0.43; Al 0.00 -3.20 -3.71; Cu 3.63 2.88 -1.62; Cu -3.64 2.88 -1.65; Al 0.01 -4.48 2.04; Cu -3.60 -0.97 -3.45; Cu 3.61 -0.97 -3.45; Al 4.82 -1.27 -1.20; Cu 3.63 2.83 2.37; Cu -3.63 2.83 2.40; Al 4.82 -1.28 1.98; Al 0.01 4.49 -3.14; Al 2.39 3.11 -3.83; Al -2.39 3.10 -3.85; Al 0.00 -3.25 4.50; Al -2.38 0.66 -5.00; Al 2.41 0.66 -5.00; Cu -3.60 -0.99 4.22; Cu 3.61 -1.00 4.22; Al 0.01 -0.69 -5.65; Al 0.02 4.42 3.90; Al -4.79 1.31 -3.27; Al 2.39 3.07 4.59; Al -2.39 3.07 4.60; Al -2.38 -2.49 -5.07; Al 2.40 -2.49 -5.08; Al 0.01 2.51 -5.62; Al -2.39 0.64 5.78; Al 2.41 0.64 5.78; Al -4.80 1.27 4.02; Al -4.82 4.18 0.38; Al 0.01 -0.72 6.45; Al 4.81 -4.43 -1.30; Al -2.40 -2.53 5.87; Al 2.40 -2.53 5.87; Al 0.02 2.48 6.38; Al 4.80 -3.20 -3.73; Al 4.80 -4.48 2.06; Cu 1.21 -4.72 -5.36; Cu -1.19 -4.72 -5.36; Al -4.80 4.50 -3.16; Al 4.81 -3.23 4.50; Cu -1.18 0.93 -7.23; Cu 1.22 0.93 -7.23; Al 4.81 -0.70 -5.69; Al 0.02 -3.09 -6.91; Al -4.81 4.43 3.94; Al -4.79 2.52 -5.64; Cu -1.19 4.73 6.12; Cu 1.21 4.72 6.13; Al -2.37 -1.30 -7.50; Al 2.43 -1.30 -7.51; Cu 3.61 -4.72 -5.36; Cu -3.59 -4.73 -5.37; Al -2.38 3.18 -6.97; Al 2.41 3.18 -6.97; Al 4.81 -0.72 6.47; Cu -3.58 0.94 -7.24; Cu -1.18 0.91 8.00; Cu 1.22 0.91 8.00; Cu 3.62 0.94 -7.24; Al 0.02 -3.12 7.69; Al -4.79 2.49 6.40; Cu -3.59 4.73 6.13; Cu 3.60 4.72 6.14; Al -2.38 3.16 7.74; Al 2.41 3.15 7.75; Al -2.37 -1.32 8.28; Al 2.43 -1.32 8.28; Cu -3.58 0.91 8.01; Cu 3.62 0.92 8.01; Al 0.03 -0.59 -8.89; Al 4.82 -3.10 -6.93; Al -2.38 -4.45 -7.60; Al 0.03 2.60 -8.75; Al 2.42 -4.45 -7.59; Al 4.82 -3.13 7.69; Cu -1.16 -2.82 -9.18; Cu 1.23 -2.82 -9.18; Al 0.03 -0.61 9.66; Al -2.38 -4.47 8.37; Al 2.41 -4.47 8.36; Al -2.37 1.21 -9.45; Al 2.43 1.21 -9.44; Al 0.03 2.58 9.52; Al 4.83 -0.59 -8.89; Cu -3.57 -2.82 -9.18; Cu 3.63 -2.83 -9.18; Al -4.77 2.61 -8.75; Cu -1.17 -2.84 9.95; Cu 1.22 -2.84 9.95; Al -2.37 1.21 10.22; Al 2.43 1.21 10.22; Al -2.37 4.40 -9.35; Al 2.43 4.41 -9.36; Al 4.82 -0.61 9.67; Cu -3.57 -2.84 9.96; Al -4.77 2.59 9.53; Cu 3.63 -2.84 9.95; Al -2.37 -1.17 -10.72; Al 2.43 -1.17 -10.72; Al -2.37 4.39 10.12; Al 2.43 4.39 10.12; Al 0.03 0.65 -11.32; Cu -1.19 2.84 -10.98; Cu 1.26 2.84 -10.98; Al 0.03 -2.59 -11.45; Al -2.36 -1.18 11.49; Al 2.44 -1.18 11.49; Al -2.37 -4.44 -10.69; Al 2.43 -4.44 -10.69; Cu -3.54 2.84 -10.98; Cu 3.61 2.84 -10.98; Al 0.03 0.65 12.10; Cu -1.19 2.84 11.75; Cu 1.26 2.84 11.75; Al -4.77 0.65 -11.32; Al 0.03 -2.59 12.22; Al -2.37 -4.45 11.47; Al 2.43 -4.45 11.47; Cu -3.54 2.84 11.75; Cu 3.61 2.84 11.75; Al 4.83 -2.59 -11.45; Al -4.77 0.65 12.10; Cu -1.17 -0.85 -12.96; Cu 1.24 -0.85 -12.96; Al -2.37 1.49 -12.96; Al 2.43 1.49 -12.96; Al 0.03 3.32 -12.96; Al 4.83 -2.59 12.22; Cu -3.56 -0.85 -12.96; Cu 3.63 -0.85 -12.96; Al -2.37 -3.09 -12.96; Al 2.43 -3.09 -12.96; Al -2.37 4.48 -12.96; Al 2.43 4.48 -12.96; Al -4.77 3.32 -12.96"}, "notes_on_the_results": {"doubts": ["In PBEsol, at the boundary, there's no value. Another form or spin state lies over 0.05 eV below r²SCAN's lowest there, in that method."]}, "run_times": ["relaxations with the learned potential PET-MAD, which propose the guest's sites, 4 runs (96 to 168 atoms): 138 to 487 s each on 16 vCPUs (AMD EPYC, Intel Xeon).", "r²SCAN relaxation, 17 runs (96 to 169 atoms): 118 to 1,405 s each on 8 vCPUs (AMD EPYC, Intel Xeon).", "r²SCAN single point, with a search for lower electronic states, in the DFT code, 3 runs (96 to 97 atoms): 535 to 624 s each on 8 vCPUs (AMD EPYC).", "PBEsol stresses of the perfect crystal, for its lattice, in the DFT code (6 atoms): 51 s on 16 vCPUs (AMD EPYC).", "PBEsol single point, with a search for lower electronic states, in the DFT code, 2 runs (96 to 97 atoms): 182 to 199 s each on 8 vCPUs (AMD EPYC).", "RPBE stresses of the perfect crystal, for its lattice, in the DFT code (6 atoms): 49 s on 16 vCPUs (AMD EPYC).", "RPBE single point, with a search for lower electronic states, in the DFT code, 2 runs (96 to 97 atoms): 186 to 209 s each on 8 vCPUs (AMD EPYC).", "r²SCAN single point, with a search for lower electronic states, in the DFT code, 7 runs (168 to 169 atoms): 591 to 2,171 s each on 16 vCPUs (AMD EPYC, Intel Xeon).", "PBEsol single point, with a search for lower electronic states, in the DFT code, 2 runs (168 to 169 atoms): 293 to 538 s each on 16 vCPUs (AMD EPYC, Intel Xeon).", "RPBE single point, with a search for lower electronic states, in the DFT code, 2 runs (168 to 169 atoms): 366 to 804 s each on 16 vCPUs (AMD EPYC, Intel Xeon).", "r²SCAN relaxation, 7 runs (168 to 169 atoms): 216 to 1,096 s each on 16 vCPUs (AMD EPYC, Intel Xeon).", "r²SCAN single point, with a search for lower electronic states, in the DFT code, in which at least one calculation stopped for want of memory, 3 runs: 61 to 65 s each on 16 vCPUs (AMD EPYC, Intel Xeon).", "r²SCAN single point, with a search for lower electronic states, in the DFT code, 3 runs (168 to 169 atoms): 493 to 971 s each on 32 vCPUs (AMD EPYC, Intel Xeon).", "r²SCAN relaxation, 3 runs (168 to 169 atoms): 14 to 20 s each on one H100.", "r²SCAN single point, with a search for lower electronic states, in the DFT code (169 atoms): 57 s on one H100.", "PBEsol single point, with a search for lower electronic states, in the DFT code (169 atoms): 35 s on one H100.", "PBEsol single point, with a search for lower electronic states, in the DFT code, in which at least one calculation stopped for want of memory, 2 runs: 82 to 97 s each on 16 vCPUs (AMD EPYC, Intel Xeon).", "PBEsol single point, with a search for lower electronic states, in the DFT code, 2 runs (168 to 169 atoms): 274 to 473 s each on 32 vCPUs (Intel Xeon).", "RPBE single point, with a search for lower electronic states, in the DFT code (169 atoms): 33 s on one H100.", "RPBE single point, with a search for lower electronic states, in the DFT code, in which at least one calculation stopped for want of memory, 2 runs: 60 to 173 s each on 16 vCPUs (AMD EPYC 9R45, Intel Xeon).", "RPBE single point, with a search for lower electronic states, in the DFT code, 2 runs (168 to 169 atoms): 331 to 508 s each on 32 vCPUs (AMD EPYC 9755, Intel Xeon)."]}